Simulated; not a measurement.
{"formula": "Cs2Te", "space_group": "Pnma", "property": "dielectric response", "method": {"name": "r²SCAN perturbation theory for the field, and r²SCAN+rVV10 finite displacements for the vibrations, at 0 K", "program": "dft", "known_error": "In our tests against measurements, in r²SCAN, electronic permittivities of main-group and closed-shell compounds were typically 4% too high (65 crystals), and static ones under 20 were 4% off (85, mostly measured at room temperature)."}, "notes": ["The indices and the reflectance, at normal incidence, hold well below the gap and above the vibrations, and the polarisability is by Clausius and Mossotti's relation. A single permittivity is a mean over directions, and the single index and the reflectance follow from the mean electronic permittivity. The principal indices are listed lowest first, and the birefringence is their spread.", "Tensors have x along a and y in the plane of a and b, and a Born tensor is that of the atom at its site's listed position, with a row for each direction of the field. An element's sites are numbered in the structure's order.", "The listed frequencies are harmonic, at Γ and transverse, with each degenerate set given once. Stability away from Γ wasn't calculated.", "The values leave out spin–orbit coupling.", "The remaining notes are on the crystal's structure and ground state.", "The gap in r²SCAN+rVV10 is typically 20 to 30% too narrow, by our tests.", "With spin–orbit coupling a gap in r²SCAN+rVV10 is usually too narrow, so it needn't be nearer the real one than the gap without."], "structure": {"cell": {"a": 8.351, "b": 6.056, "c": 11.527}, "sites": [["Cs", "4c", 0.0289, 0.25, 0.2012], ["Cs", "4c", 0.1921, 0.25, 0.5755], ["Te", "4c", 0.233, 0.25, 0.8969]], "relaxed_in": "r²SCAN+rVV10", "starting_structure": "a calculated one from the Materials Project"}, "values": {"static_permittivity": 8.76, "electronic_permittivity": 4.09, "ionic_permittivity": 4.66, "refractive_index": 2.02, "principal_refractive_indices": [1.99, 2.033, 2.047], "birefringence": 0.058, "reflectance_below_the_gap": 0.115, "electronic_polarisability_Å3_per_formula_unit": 17.7, "static_permittivity_tensor": [[9.66, 0, 0], [0, 8.16, 0], [0, 0, 8.45]], "electronic_permittivity_tensor": [[3.96, 0, 0], [0, 4.13, 0], [0, 0, 4.19]], "born_charges_e": [{"site": "Cs1", "mean": 1.23, "tensor": [[1.05, 0, 0.04], [0, 1.39, 0], [0.04, 0, 1.26]]}, {"site": "Cs2", "mean": 1.07, "tensor": [[1.15, 0, -0.05], [0, 0.97, 0], [-0.07, 0, 1.08]]}, {"site": "Te", "mean": -2.3, "tensor": [[-2.2, 0, 0.05], [0, -2.36, 0], [-0.02, 0, -2.34]]}], "infrared_active_frequencies_cm-1": [32, 36, 47, 50, 57, 57, 58, 65, 71, 86, 88, 91], "permittivity_that_each_adds": [0.02, 0.03, 0.01, 0.64, 0.63, 1.83, 0.1, 0.05, 0.01, 0.71, 0.02, 0.61], "other_optical_frequencies_cm-1": [22, 24, 34, 39, 40, 42, 44, 45, 46, 46, 51, 52, 54, 64, 65, 69, 86, 87, 88, 89, 91], "highest_polar_longitudinal_frequency_cm-1": 112}, "ground_state": {"method": "r²SCAN+rVV10", "program": "dft", "energy_above_hull_meV_per_atom": 0, "magnetic_order": "none"}, "notes_on_the_results": {"notes": ["Of the 4.66 that the ions add to the mean permittivity, 1.83 comes from the vibration at 57 cm⁻¹ (kinetic energy 67% Te and 33% Cs), 0.71 from that at 86 cm⁻¹ (54% Te and 46% Cs) and 0.64 from that at 50 cm⁻¹ (82% Cs and 18% Te). The polar vibrations' mean frequency, weighted by what each adds and taken over inverse squares, is 62 cm⁻¹.", "The lowest optical vibration's kinetic energy is 67% Cs and 33% Te, and the highest one's 56% Te and 44% Cs.", "The structure's symmetry forbids piezoelectricity."]}, "run_times": {"this_property": ["r²SCAN+rVV10 finite-difference Γ-point phonons with their ground state (12 atoms, 36 k-points): 91 s on 16 vCPUs (Intel Xeon).", "r²SCAN DFPT permittivity and Born charges with their ground state (12 atoms, 36 k-points, further k-points of its own for the field's response): 33 s on 16 vCPUs (AMD EPYC).", "Together these used 33 vCPU-minutes."]}}